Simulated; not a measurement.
{"title": "A matched pair for the selective deposition of Al: AlH₃(NMe₃), with SiMe₃(NMe₂) as the inhibitor, on Ru(0001) and on SiO₂", "precursor": "AlH₃(NMe₃) [trihydrido(trimethylamine)aluminium]", "inhibitor": "SiMe₃(NMe₂) [(dimethylamino)trimethylsilane]", "co-reactant": "H₂ [hydrogen]", "series": ["Selective deposition: each precursor, after SiMe₃(NMe₂) [(dimethylamino)trimethylsilane], on two surfaces. The first is bare Ru(0001), and the second is amorphous SiO₂ with 4.1 OH per nm²"], "method": "Plane-wave PAW DFT, on periodic slabs. Learned potentials quenched any glass and proposed the poses and paths, and r²SCAN+rVV10 refined the lowest, so it gives the structures, bond lengths and charges. The other functionals' energies are single points on those structures, with hybrids only where the slab has a gap. A lower pose or path may exist, and only a few sorts of first reaction were searched. On a layer those were up to three sorts at what is left of the surface, and one attack on the inhibitor.", "known_errors": "Such calculations failed our test of whether they predict a measured selectivity. A kinetic rule, which we fixed beforehand, turned their energies into a call of growth on one surface, on the other, or with no selectivity. It was right for 22 of 50 published cases (44%), where always saying “no selectivity” is right for 25. Of the 25 selective cases it got 6 and had 3 backwards, and it called 9 of the other 25 selective. Where all the functionals agreed it was right for 19 of 38. On 24 further cases it got 11, as does that same guess. This tests the slabs, the energies and that rule together, and says nothing of any one energy's accuracy. The simpler comparisons of rates that are given here weren't tested themselves, and neither they nor the methods' agreement should be read as a forecast of whether or where a film grows. Each surface is one small, ideal patch, which is taken to stay as it is. A rate is that of the most reactive site that was found, however scarce, so a face with few such sites can seem as reactive as one with many. Steps, grain boundaries, dirt, later reactions, the precursor's decomposition in the gas and the growth of nuclei are left out, so a ratio of first steps' rates isn't a film's selectivity. This method's transition states missed our check against measurements: r²SCAN+rVV10 put 18 of 19, mostly of small molecules on silicon and metals, lower against the gas than experiments do, and was off by 0.38 eV on average (76% of their mean size, or 3.7 decades in a rate at 250 °C), and rev-vdW-DF2 by 0.30 eV (59%). A second check judged r²SCAN+rVV10's mean errors by pass marks that we fixed beforehand. Its measurements are mostly of small molecules, and its desorptions mostly of weakly bound ones, near 200 K. The 55 free-energy barriers to desorption from metals were 22% off, mostly too high, which passes, but is no better than guessing one value for all (rev-vdW-DF2 was 30% off, mostly too low, and misses). Without Au and Ag r²SCAN+rVV10's error is 32%, which would miss. The 31 on bare oxides and graphite were 18% off, which passes (rev-vdW-DF2 was 29% off, and misses). The 20 prefactors of desorption were 1.5 decades off, mostly too high, which only just passes, but is no better than guessing one value for all. The 16 free-energy barriers to a first reaction on metals were 26% off, mostly too low, which misses (rev-vdW-DF2 was 26% off, mostly too low, and misses). The 14 free-energy barriers to a layer's decomposition on metals were 51% off, mostly too high, which misses, and is no better than guessing one value for all (rev-vdW-DF2 was 50% off, and misses). The worst was four times too high, in a perfect layer that left its fragments no free site, and 3 more layers gave no value. The 10 chances that a precursor reacts at a collision were 4.2 decades off, too high in 8, which misses, and is no better than guessing one value for all (rev-vdW-DF2 was 4.0 decades off, too high in 8, and misses). About half of those references are our estimates from the dose that saturates a face, whereas the calculation is for its best site. The 12 chances that H₂ or CH₄ reacts at a collision with a metal were 1.6 decades off, too high in 12, which passes (rev-vdW-DF2 was 1.0 decades off, too high in 10, and passes). The 43 full layers' densities were 27% off, which misses. On metals the outcome was right for 42 of 43 molecules that react on heating, and 18 of 27 that leave whole, which misses. Another 5 of its slowest cases hadn't ended. No rate was checked for a precursor of Mo, Ru or Hf, on a native oxide, or for any precursor on a layer. The SiO₂ slab isn't in its lowest form. The values here count from the slab as it was prepared, unless they say otherwise.", "definitions": "Energies are electronic ones, in eV, with no zero-point term. A binding energy, a top and a reaction energy count from the surface and the molecule apart, and are negative where they lie lower. A reaction's top is its highest saddle, or what stands in for one, and its products may lie higher still. Its barrier is that top above the whole molecule's bound state, as it's given. No barrier was searched between that state and the gas or a path's start, so the desorption barrier is taken as the binding's size. A reaction's values are those of the site where its path was followed, and its product may lie lower at another. A table of the fastest reaction's rates takes each method's own fastest at each temperature. But on a layer each reaction's way in from the gas was followed too, and gives the top where it's the harder step. A layer's loss counts from the intact layer, with any co-reactant apart. It's that of one of the better-held molecules, so a weaker one may go sooner, and the last ones later. A method that has no value for it is given r²SCAN+rVV10's in the fates. Those and the uptakes are a freshly dosed layer's, before any co-reactant. A star marks what is bound to the surface, and ·H a molecule or ligand that has taken up a hydrogen.", "rates": {"about": "Rates are by transition-state theory, from each named method's energies on r²SCAN+rVV10's structures, with a value for each temperature. The spread is the range of the methods' logarithms. rev-vdW-DF2 and optB88-vdW are close kin, so their agreement shows little. Gases are ideal, with their translation, rigid rotation, symmetry number and spin. Calculated vibrations are r²SCAN+rVV10's harmonic ones, of the whole molecule and of the surface's light atoms that it engages. A small imaginary one counts as real, and any under 50 cm⁻¹ is raised to that. Estimated vibrations come from a rule of ours, which turns a gas's rigid motions into soft vibrations and is fitted to calculated ones, so their prefactors are only typical ones. On 919 calculated states, most of them outside that fit, it misses the free energy's thermal part by 12% on average (about 13-fold in a rate at 280 °C), and by far more with bulky ligands, so it's shifted to match a like calculated state where there is one. For a bulky precursor that is bonded or reacting on an insulator's layer, that shift instead comes from fits of ours to how tightly its structure is held, made on about 4,000 calculated states. With each face left out in turn, they miss those states' thermal part by 5% on average (about threefold in a rate at 250 °C). They're less sure in the most crowded states, and at a top that is no saddle. On a conductor's layer the same fits are used, and are less sure, since they were made on insulators. They're corrected there by half of their mean miss on the clean face, for that precursor or else for others. Every site is taken to cover 0.2 nm², to match the calculated one, to ignore its neighbours and to trap each molecule that strikes it while it's empty. Desorption follows from that by detailed balance. “At once” marks a constant over kT/h, about 10¹³ s⁻¹, where this theory fails and no spread is given. A reaction's rate is how fast an unreacted site is converted for good, if that were its only reaction. A product can fall back until its by-product leaves, or until a further step uses it up, which is assumed to take a second. Only the time that a site spends unreacted is counted, unless a reaction's note says otherwise, so a rate can exceed that step's. A layer's group that leaves as a molecule counts as lost only once it's in the gas. An H atom that splits off an arriving molecule on a metal is assumed not to return. The rate includes the wait for a molecule, so it can't exceed the collisions, and methods that all reach that limit may still differ on the barrier. Tunnelling, other conformers and a weakly bound molecule's free gliding are left out, so the spread isn't the whole error. These are single steps on an ideal face, and not rates of growth.", "celsius": [150, 250, 350], "pressures_Pa": {"precursor": 10, "inhibitor": 100, "co-reactant": 100}}, "surfaces": {"Ru(0001)": {"is": "bare Ru(0001)", "work_function_eV": {"r²SCAN+rVV10": 5.15}}, "SiO₂": {"is": "amorphous SiO₂ with 4.1 OH per nm²", "note": "This is one patch of 1.5 nm² of one glass, whose sites differ from each other and from other patches'. It has strained small rings, and hollows about 5 Å deep.", "slab's_band_edges_from_the_vacuum_eV": {"r²SCAN+rVV10": {"highest_filled": -8.15, "lowest_empty": -1.93}, "HSE06-D3(BJ)": {"highest_filled": -9.09, "lowest_empty": -1.75}}}}, "precursor_on_the_clean_surfaces": {"Ru(0001)": {"cell": "1.01 nm², 64 atoms before the gas, 3×3 k-points and 510 eV", "whole_molecule": {"held_by": "3 bonds between its Al and the face's Ru and 3 bonds between its H and the face's Ru", "shortest_distances_Å": {"its Al to the face's Ru": 2.42, "its H to the face's Ru": 1.69}, "its_most_stretched_bond": "Al–H, by 16%", "bader_charge_of_the_bound_molecule_e": 0.85, "binding_energy_eV": {"r²SCAN+rVV10": -4.69, "rev-vdW-DF2": -4.09, "optB88-vdW": -3.89, "spread": "0.80 eV (17%)"}, "vibrations": "calculated", "desorption": {"log10_prefactor_per_second_at_250_C": 17.5, "log10_rate_constant_per_second": {"r²SCAN+rVV10": [-37.2, -26.7, -19.7], "rev-vdW-DF2": [-30.0, -20.9, -14.8], "optB88-vdW": [-27.6, -19.0, -13.1], "spread": [9.6, 7.7, 6.6]}}}, "fastest_reaction_by_r²SCAN+rVV10_at_250_C": {"equation": "AlH₃(NMe₃) → AlH₂(NMe₃)* + H*", "doubts": ["Some of these results are doubtful; see the notes after them."], "sort": "scission of its Al–H bond", "lengths_at_its_top_Å": {"Al–H, parting": 2.52}, "bader_charge_of_the_gas's_atoms_at_its_end_e": 0.9, "vibrations": "calculated", "log10_prefactor_per_second_at_250_C": 13.7, "notes_on_the_results": {"doubts": ["By r²SCAN+rVV10 at 250 °C its H could return within a second, so its rate holds only if that H is carried off."]}}}, "SiO₂": {"cell": "1.45 nm², 101 atoms before the gas, 1×1 k-points and 540 eV", "whole_molecule": {"held_by": "2 dihydrogen bonds between its H and the face's H", "shortest_distances_Å": {"its H to the face's H": 1.48}, "bader_charge_of_the_bound_molecule_e": 0.13, "binding_energy_eV": {"r²SCAN+rVV10": -1.17, "rev-vdW-DF2": -1.14, "optB88-vdW": -1.37, "HSE06-D3(BJ)": -1.29, "ωB97M-V": -1.14, "spread": "0.23 eV (20%)"}, "vibrations": "calculated", "desorption": {"log10_prefactor_per_second_at_250_C": 16.8, "log10_rate_constant_per_second": {"r²SCAN+rVV10": [4.4, 6.8, 8.4], "rev-vdW-DF2": [4.8, 7.1, 8.6], "optB88-vdW": [2.0, 4.9, 6.8], "HSE06-D3(BJ)": [3.0, 5.7, 7.4], "ωB97M-V": [4.8, 7.1, 8.6], "spread": [2.8, 2.2, 1.8]}}}, "fastest_reaction_by_r²SCAN+rVV10_at_250_C": {"equation": "O–H* + AlH₃(NMe₃) → O–AlH₂(NMe₃)* + H₂", "sort": "exchange of its H with the face's O–H", "lengths_at_its_top_Å": {"O–H, parting": 1.19, "Al–H, parting": 1.77, "H–H, forming": 1.06, "Al–O, forming": 2.05}, "reaction_energy_with_the_by_product_in_the_gas_eV": {"r²SCAN+rVV10": -2.27, "rev-vdW-DF2": -2.23, "optB88-vdW": -2.45, "HSE06-D3(BJ)": -2.25, "ωB97M-V": -2.21, "spread": "0.24 eV (11%)"}, "desorption_barrier_of_the_by_product_eV": {"r²SCAN+rVV10": 0.07, "rev-vdW-DF2": 0.07, "optB88-vdW": 0.1, "HSE06-D3(BJ)": 0.09, "ωB97M-V": 0.08, "spread": "0.03 eV"}, "vibrations": "calculated", "log10_prefactor_per_second_at_250_C": 11.8}, "other_reactions": [{"equation": "AlH₃(NMe₃) → AlH₃* + NMe₃", "doubts": ["Some of these results are doubtful; see the notes after them."], "r²SCAN+rVV10": {"reaction_energy_with_the_by_product_in_the_gas_eV": 0.27}, "notes_on_the_results": {"doubts": ["Its saddle is very loose, or another motion's."]}}]}}, "inhibitor_on_the_clean_surfaces": {"Ru(0001)": {"cell": "1.01 nm², 64 atoms before the gas, 3×3 k-points and 510 eV", "whole_molecule": {"held_by": "1 bond between its N and the face's Ru", "shortest_distances_Å": {"its N to the face's Ru": 2.35}, "its_most_stretched_bond": "Si–N, by 5%", "bader_charge_of_the_bound_molecule_e": 0.03, "binding_energy_eV": {"r²SCAN+rVV10": -1.45, "rev-vdW-DF2": -1.1, "optB88-vdW": -1.15, "spread": "0.35 eV (24%)"}, "vibrations": "calculated", "desorption": {"log10_prefactor_per_second_at_250_C": 18.7, "log10_rate_constant_per_second": {"r²SCAN+rVV10": [1.7, 5.0, 7.2], "rev-vdW-DF2": [5.9, 8.4, 10.0], "optB88-vdW": [5.3, 7.9, 9.6], "spread": [4.2, 3.4, 2.8]}}}, "fastest_reaction_by_r²SCAN+rVV10_at_250_C": {"equation": "SiMe₃(NMe₂) → C₅H₁₄NSi* + H*, by C–H scission", "doubts": ["Some of these results are doubtful; see the notes after them."], "sort": "scission of one of its C–H bonds", "lengths_at_its_top_Å": {"C–H, parting": 1.45}, "bader_charge_of_the_gas's_atoms_at_its_end_e": -0.6, "vibrations": "calculated", "log10_prefactor_per_second_at_250_C": 12.0, "notes_on_the_results": {"doubts": ["Its reaction energy is that of a lower form of the product, to which no way was calculated."]}}, "other_reactions": [{"equation": "SiMe₃(NMe₂) → SiMe₃* + NMe₂*", "doubts": ["Some of these results are doubtful; see the notes after them."], "notes_on_the_results": {"doubts": ["No path was found.", "On its path the molecule comes near its periodic image, so the values include that contact.", "Its reaction energy is that of a lower form of the product, to which no way was calculated."]}}]}, "SiO₂": {"cell": "1.45 nm², 101 atoms before the gas, 1×1 k-points and 540 eV", "whole_molecule": {"held_by": "1 hydrogen bond between its N and the face's H", "shortest_distances_Å": {"its N to the face's H": 1.61}, "its_most_stretched_bond": "Si–N, by 3%", "bader_charge_of_the_bound_molecule_e": 0.12, "binding_energy_eV": {"r²SCAN+rVV10": -1.08, "rev-vdW-DF2": -1.06, "optB88-vdW": -1.3, "HSE06-D3(BJ)": -1.18, "ωB97M-V": -1.06, "spread": "0.24 eV (22%)"}, "vibrations": "calculated", "desorption": {"log10_prefactor_per_second_at_250_C": 18.4, "log10_rate_constant_per_second": {"r²SCAN+rVV10": [6.5, 8.8, 10.3], "rev-vdW-DF2": [6.8, 9.0, 10.5], "optB88-vdW": [4.0, 6.7, 8.6], "HSE06-D3(BJ)": [5.4, 7.9, 9.6], "ωB97M-V": [6.9, 9.1, 10.6], "spread": [2.9, 2.4, 2.0]}}}, "fastest_reaction_by_r²SCAN+rVV10_at_250_C": {"equation": "O–H* + SiMe₃(NMe₂) → O–SiMe₃* + HNMe₂", "doubts": ["Some of these results are doubtful; see the notes after them."], "sort": "exchange of its NMe₂ with the face's O–H", "lengths_at_its_top_Å": {"O–H, parting": 2.16, "H–N, forming": 1.02, "Si–O, forming": 1.93}, "reaction_energy_with_the_by_product_in_the_gas_eV": {"r²SCAN+rVV10": -0.99, "rev-vdW-DF2": -0.92, "optB88-vdW": -1.02, "HSE06-D3(BJ)": -1.01, "ωB97M-V": -1.0, "spread": "0.10 eV (10%)"}, "desorption_barrier_of_the_by_product_eV": {"r²SCAN+rVV10": 0.51, "rev-vdW-DF2": 0.47, "optB88-vdW": 0.66, "HSE06-D3(BJ)": 0.54, "ωB97M-V": 0.54, "spread": "0.19 eV (37%)"}, "vibrations": "calculated", "log10_prefactor_per_second_at_250_C": 12.1, "notes_on_the_results": {"doubts": ["An approximate top stands in for its transition state, so its rate is rough.", "Its top is a saddle that a separate search of ours found, and wasn't converged again here."]}}}}, "inhibitor_layers": {"Ru(0001)": {"form": "a layer of SiC₅H₁₄N from SiMe₃(NMe₂), held by C–Ru and N–Ru bonds (SiMe₃(NMe₂) → SiC₅H₁₄N* + ½ H₂)", "molecules_in_the_cell": 3, "molecules_per_nm2": 1.9, "height_Å": 5.4, "bonds_to_the_face": {"C–Ru": {"for_each_molecule": 3.0, "mean_Å": 2.33}, "N–Ru": {"for_each_molecule": 1.0, "mean_Å": 2.34}}, "share_of_the_face_hidden_from_above": 0.8, "widest_opening_from_above_Å": 1.8, "widest_opening_with_one_missing_Å": 7.6, "energy_of_adding_the_first_eV": {"r²SCAN+rVV10": -1.65, "rev-vdW-DF2": -1.35, "optB88-vdW": -1.29, "spread": "0.36 eV (22%)"}, "loss_by_heat": {"equation": "C₅H₁₄NSi* → CH₂* + C₄H₁₂NSi*", "doubts": ["Only the scission of one of each molecule's Si–C bonds was searched. Its other bonds may part far sooner.", "Some of these results are doubtful; see the notes after them."], "vibrations": "calculated and estimated", "log10_rate_of_crossing_its_top_per_molecule_per_second": {"r²SCAN+rVV10": [10.1, 10.6, 11.0], "rev-vdW-DF2": [10.3, 10.8, 11.1], "optB88-vdW": [9.4, 10.1, 10.5], "spread": [0.9, 0.7, 0.6]}, "notes_on_the_results": {"doubts": ["By r²SCAN+rVV10 at 250 °C its product mostly falls back, so its rate of crossing is an upper limit on its decomposing by this path.", "Another proposed path, which might be lower, came to nothing in DFT.", "In C₅H₁₄NSi* → CH₂* + C₄H₁₂NSi* nothing was followed to the gas. Its products were reached by no joined path, and may still lie far above their lowest places. So the molecule may decompose nearly as fast as it crosses that top.", "Its reaction energy is that of a lower form of the product, to which no way was calculated."]}}, "loss_by_H₂": {"equation": "C₅H₁₄NSi* + H₂ → SiMe₃(NMe₂) + H*", "doubts": ["Some of these results are doubtful; see the notes after them."], "reaction_energy_with_the_by_product_in_the_gas_eV": {"r²SCAN+rVV10": 0.61, "rev-vdW-DF2": 0.45, "optB88-vdW": 0.54, "spread": "0.16 eV (26%)"}, "vibrations": "calculated", "log10_rate_per_molecule_per_second": {"r²SCAN+rVV10": [-1.6, 2.5, 4.5], "rev-vdW-DF2": [1.6, 3.6, 3.9], "optB88-vdW": [2.0, 3.4, 3.5], "spread": [3.6, 1.1, 1.0]}, "notes_on_the_results": {"doubts": ["Its path passes through a minimum at -1.14 eV in r²SCAN+rVV10, and its rate includes the wait there, with another state's vibrations standing in for that minimum's.", "This is of H₂'s binding. The face has rearranged under the bound molecule, in that 2 of its Ru–C and 1 of its Ru–H bonds parted. The binding includes that, and no barrier to it was searched for.", "This is of H₂'s binding. The bound molecule has a bond far longer than in the gas (H–H, by 31%), so it's only loosely called whole.", "The layer is crowded, in that its weakest molecule gains 0.4 eV less than a lone one in r²SCAN+rVV10. Any one molecule's loss can relieve that, so a fast loss may only thin the layer."]}}}, "SiO₂": {"form": "a layer of SiC₃H₉ from SiMe₃(NMe₂), held by Si–O bonds, in place of some of the face's H (SiMe₃(NMe₂) + H* → SiC₃H₉* + C₂H₇N)", "molecules_in_the_cell": 4, "molecules_per_nm2": 2.8, "height_Å": 3.1, "bonds_to_the_face": {"Si–O": {"for_each_molecule": 1.0, "mean_Å": 1.67}}, "share_of_the_face_hidden_from_above": 0.79, "widest_opening_from_above_Å": 3.2, "widest_opening_with_one_missing_Å": 5.1, "face's_protons_left_in_the_cell": {"O–H": 2}, "energy_of_adding_the_first_eV": {"r²SCAN+rVV10": -1.06, "rev-vdW-DF2": -0.97, "optB88-vdW": -1.11, "HSE06-D3(BJ)": -1.12, "ωB97M-V": -1.06, "spread": "0.15 eV (14%)"}, "loss_by_heat": {"equation": "C₃H₉OSi* + H* → C₃H₁₀OSi", "doubts": ["Some of these results are doubtful; see the notes after them."], "reaction_energy_with_the_by_product_in_the_gas_eV": {"r²SCAN+rVV10": 2.16, "rev-vdW-DF2": 1.95, "optB88-vdW": 2.21, "HSE06-D3(BJ)": 2.31, "ωB97M-V": 2.17, "spread": "0.36 eV (17%)"}, "vibrations": "calculated and estimated", "log10_rate_per_molecule_per_second": {"r²SCAN+rVV10": [-5.6, -1.4, 1.1], "rev-vdW-DF2": [-3.7, -0.4, 1.9], "optB88-vdW": [-6.0, -1.5, 1.2], "HSE06-D3(BJ)": [-7.2, -2.5, 0.2], "ωB97M-V": [-5.7, -1.7, 0.8], "spread": [3.5, 2.1, 1.7]}, "notes_on_the_results": {"doubts": ["Its top has no imaginary vibration among the atoms that were moved, so it's very flat, or needs more of the face to move.", "A path with a saddle 0.28 eV lower was passed over, for its poorer product or its other stages.", "The step C₃H₉OSi* + H* → C₃H₁₀OSi uses up a cell's 2 remaining acidic H, so by itself it can take at most 2 of its 4 molecules, and only thins the layer.", "The layer is crowded, in that its weakest molecule gains 0.4 eV less than a lone one in r²SCAN+rVV10. Any one molecule's loss can relieve that, so a fast loss may only thin the layer."]}}, "loss_by_H₂": {"equation": "C₃H₉Si* + H₂ → C₃H₁₀Si + H*", "doubts": ["Some of these results are doubtful; see the notes after them."], "reaction_energy_with_the_by_product_in_the_gas_eV": {"rev-vdW-DF2": 1.13, "optB88-vdW": 1.4, "HSE06-D3(BJ)": 1.21, "ωB97M-V": 1.29}, "vibrations": "calculated", "log10_rate_per_molecule_per_second": {"rev-vdW-DF2": [-24.9, -19.4, -15.7], "optB88-vdW": [-25.6, -20.0, -16.1], "HSE06-D3(BJ)": [-25.7, -16.2], "ωB97M-V": [-27.4, -21.4, -17.4]}, "notes_on_the_results": {"doubts": ["The layer is crowded, in that its weakest molecule gains 0.4 eV less than a lone one in r²SCAN+rVV10. Any one molecule's loss can relieve that, so a fast loss may only thin the layer."]}}}}, "precursor_on_a_full_layer": {"SiO₂": {"note": "These take the layer as given, though r²SCAN+rVV10 doesn't show it to stay at 350 °C.", "cell": "1.45 nm², with 149 atoms in the slab and its layer, 1×1 k-points and a cutoff of 540 eV", "whole_molecule": {"held_by": "no bond or hydrogen bond, going by distances", "shortest_distances_Å": {"its H to an inhibitor's H": 2.33}, "height_of_its_Al_above_the_undisturbed_layer's_highest_heavy_atom_Å": 1.9, "bader_charge_of_the_bound_molecule_e": 0.01, "binding_energy_eV": {"r²SCAN+rVV10": -0.43, "rev-vdW-DF2": -0.39, "optB88-vdW": -0.6, "HSE06-D3(BJ)": -0.48, "ωB97M-V": -0.51, "spread": "0.21 eV (49%)"}, "vibrations": "estimated", "desorption": {"log10_rate_constant_per_second": {"r²SCAN+rVV10": [12.6, "at once", "at once"], "rev-vdW-DF2": ["at once", "at once", "at once"], "optB88-vdW": [10.5, 11.7, 12.4], "HSE06-D3(BJ)": [12.0, 12.9, "at once"], "ωB97M-V": [11.6, 12.6, "at once"]}}}, "other_reactions": [{"equation": "O–H* + AlH₃(NMe₃) → O–AlH₂(NMe₃)* + H₂", "r²SCAN+rVV10": {"reaction_energy_with_the_by_product_in_the_gas_eV": -0.75}}, {"equation": "O–[C₃H₉Si]* + AlH₃(NMe₃) → O–AlH₂(NMe₃)* + [C₃H₉Si]H, where the inhibitor's group is in square brackets", "r²SCAN+rVV10": {"reaction_energy_with_the_by_product_in_the_gas_eV": -0.5}}]}}, "precursor_on_a_layer_with_one_molecule_missing": {"Ru(0001)": {"note": "These take the layer as given, though r²SCAN+rVV10 doesn't show it to stay at 150 or 250 or 350 °C.", "cell": "1.57 nm², with 142 atoms in the slab and its layer, 2×2 k-points and a cutoff of 510 eV", "not_searched": ["No further reaction was searched, since in the learned potential the precursor reacts freely with the face itself."], "whole_molecule": {"held_by": "bonding of its Al to the face's Ru and bonding of its H to the face's Ru", "shortest_distances_Å": {"its Al to the face's Ru": 2.4}, "height_of_its_Al_above_the_undisturbed_layer's_highest_heavy_atom_Å": -2.8, "bader_charge_of_the_bound_molecule_e": 0.8, "binding_energy_eV": {"rev-vdW-DF2": -3.4, "optB88-vdW": -3.42}, "vibrations": "estimated", "desorption": {"log10_prefactor_per_second_at_250_C": 17.5, "log10_rate_constant_per_second": {"rev-vdW-DF2": [-21.5, -14.0, -9.0], "optB88-vdW": [-21.7, -14.2, -9.1]}}}, "fastest_reaction_by_r²SCAN+rVV10_at_250_C": {"equation": "AlH₃(NMe₃) → AlH₂(NMe₃)* + H*", "doubts": ["Some of these results are doubtful; see the notes after them."], "sort": "scission of its Al–H bond", "lengths_at_its_top_Å": {"Al–H, parting": 2.47}, "vibrations": "estimated", "notes_on_the_results": {"doubts": ["By r²SCAN+rVV10 at 250 °C its H could return within a second, so its rate holds only if that H is carried off.", "Its saddle wasn't followed down to the reactants and the products."]}}, "other_reactions": [{"equation": "AlH₃(NMe₃) → its products* (Al–H parted)", "doubts": ["Some of these results are doubtful; see the notes after them."], "notes_on_the_results": {"doubts": ["No barrier was found.", "At 250 °C its product mostly falls back.", "That nothing hinders its way from the gas is the learned potential's finding alone."]}}]}, "SiO₂": {"note": "These take the layer as given, though r²SCAN+rVV10 doesn't show it to stay at 350 °C.", "cell": "1.45 nm², with 137 atoms in the slab and its layer, 1×1 k-points and a cutoff of 540 eV", "whole_molecule": {"held_by": "dihydrogen bonding of its H to the face's H", "shortest_distances_Å": {"its H to the face's H": 1.54}, "height_of_its_Al_above_the_undisturbed_layer's_highest_heavy_atom_Å": 1.0, "bader_charge_of_the_bound_molecule_e": 0.06, "binding_energy_eV": {"r²SCAN+rVV10": -0.62, "rev-vdW-DF2": -0.6, "optB88-vdW": -0.83, "HSE06-D3(BJ)": -0.68, "ωB97M-V": -0.67, "spread": "0.23 eV (37%)"}, "vibrations": "estimated", "desorption": {"log10_prefactor_per_second_at_250_C": 16.4, "log10_rate_constant_per_second": {"r²SCAN+rVV10": [10.3, 11.5, 12.2], "rev-vdW-DF2": [10.6, 11.7, 12.5], "optB88-vdW": [7.8, 9.5, 10.6], "HSE06-D3(BJ)": [9.6, 10.9, 11.8], "ωB97M-V": [9.7, 11.0, 11.8], "spread": [2.8, 2.2, 1.9]}}}, "other_reactions": [{"equation": "O–H* + AlH₃(NMe₃) → O–AlH₂(NMe₃)* + H₂", "r²SCAN+rVV10": {"reaction_energy_with_the_by_product_in_the_gas_eV": -1.78}}]}}, "comparison": {"about": "These are calculated steps on ideal slabs, and no forecast of whether or where a film grows, even where the methods agree. A rule that we built on such steps called 22 of 50 published cases of selective deposition rightly (44%), where always saying “no selectivity” gets 25. What follows comes from the same states as the rates above. The precursor's uptake is how often an empty site gains it for at least a second. Where the bound molecule stays that long, every collision is assumed to count, less any that a calculated saddle before that state turns back. Otherwise it's the collisions times the chance of its likeliest reaction that leaves its central atom there. It has a range where a product can fall back or carry that atom off, or where the whole molecule, if it ignored its neighbours, would fill most sites but leaves within a second, as the further step that uses that state up takes a second or no time. Where r²SCAN+rVV10 has a by-product leave within that second, its calculated exit is the further step, and gives no range. By our own criterion the inhibitor stays where a lone molecule takes the layer's form within 100 s at 100 Pa, and then can't return to the gas within a second. A form that loses an H to a metal, or an acidic one to a bare metallic nitride's N or a metal's adsorbed O (whose hop to the metal is assumed), stays instead unless it's over 0.2 eV uphill in free energy, with that H adsorbed or gone as H₂ at 0.1 Pa, and always where we lack the H's energy. The layer is then taken to be complete, unless heat removes one of its molecules, or takes one over the top of a scission on a metal (other than a β hydrogen's), within a second, which may only thin it, and the precursor then has no rate. Nor has it where a form that wouldn't last crosses such a top, or loses one of two fragments other than H, sooner than it returns to the gas. Otherwise, where no form stays the surface is taken to be clean, though a few molecules may still break there, and where only another form does, whose layer wasn't calculated, the precursor has no rate. A layer is full by our own cut-off on what a further molecule gains, and a missing molecule's site is as it was before the inhibitor came. Further bonds, cross-links and reactions of a molecule's leftover ligands are left out, and only a few sorts of loss were searched. A form that has given off a by-product is assumed not to return, though on a hydroxylated oxide it might, by taking a neighbouring OH's proton.", "the_inhibitor's_fate": {"Ru(0001)": {"note": "These leave out a possible way of decomposing, which wasn't searched.", "r²SCAN+rVV10": ["thins or decomposes", "thins or decomposes", "thins or decomposes"], "rev-vdW-DF2": ["thins or decomposes", "thins or decomposes", "thins or decomposes"], "optB88-vdW": ["thins or decomposes", "thins or decomposes", "thins or decomposes"]}, "SiO₂": {"r²SCAN+rVV10": ["stays", "stays", "is thinned by heat"], "rev-vdW-DF2": ["stays", "stays", "is thinned by heat"], "optB88-vdW": ["stays", "stays", "is thinned by heat"], "HSE06-D3(BJ)": ["stays", "stays", "is thinned by heat"], "ωB97M-V": ["stays", "stays", "is thinned by heat"]}}, "log10_of_the_precursor's_uptake_on_Ru(0001)_over_that_on_SiO₂": {"without the inhibitor": {"r²SCAN+rVV10": [0.0, 0.0, 0.1], "rev-vdW-DF2": [0.0, 0.0, 0.2], "optB88-vdW": [0.0, 0.0, 0.0], "spread": [0.0, 0.0, 0.2]}}, "at_250_C": {"the inhibitor": "By r²SCAN+rVV10, on Ru(0001) the inhibitor thins or decomposes, and on SiO₂ it stays. On Ru(0001) heat breaks up a better-held molecule of the layer in very roughly 10^-11 s (C₅H₁₄NSi* → CH₂* + C₄H₁₂NSi*, -0.7 eV), though its fragments may rejoin. What that leaves can differ from the calculated gap. On Ru(0001) H₂ removes a better-held molecule of the layer in about 10^-3 s (C₅H₁₄NSi* + H₂ → SiMe₃(NMe₂) + H*, +0.6 eV), which may only thin it, as it's crowded. What that leaves can differ from the calculated gap. On SiO₂ the inhibitor's own barrier is rough, as its top is no saddle. On SiO₂ heat removes a better-held molecule of the layer in very roughly 10^1 s (C₃H₉OSi* + H* → C₃H₁₀OSi, +2.2 eV), but that uses up the acidic H, and so only thins it. What that leaves can differ from the calculated gap. On SiO₂ one more molecule would still lower the free energy, by about 0.5 eV. On SiO₂ our full layer is denser than most measured trimethylsilyl layers on silica, so a real one may block far less.", "without the inhibitor": "By r²SCAN+rVV10, on Ru(0001) the precursor binds by 4.7 eV and stays, and is assumed to be taken up at every collision, which is an upper limit, as any barrier on its way in is left out. On SiO₂ the precursor is taken up by reacting (O–H* + AlH₃(NMe₃) → O–AlH₂(NMe₃)* + H₂), at about 10^4 s⁻¹. Its calculated uptake is within tenfold on the two by all 3 methods. It's over 1 s⁻¹ on both by all 3 methods."}}}